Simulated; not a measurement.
{"material": "amorphous SiO₂/largely crystalline HfO₂ with an oxide layer of 50% Gd and 50% Ti", "family": "dipole layers between amorphous silica and largely crystalline hafnia", "design": {"dopant": "Gd", "codopant": "Ti", "share": 50}, "added_cations_1e14_per_cm2": {"Gd": 3.63, "Ti": 3.63}, "method": "Learned potentials made this structure. NEP89 quenched the two films, and PET-MAD relaxed them, and then, with every mass set to 25 u, melted the middle of the stack at 5000 K, held it at 3200 K for 4.5 ps, cooled it to 1400 K in 9 ps and then to 100 K, and relaxed it. r²SCAN in VASP at 420 eV (PAW, Γ point, dipole correction) then relaxed it for up to 12 steps, towards 0.12 eV/Å. Atoms tagged 0 stayed where the potentials put them, and those tagged 2 moved as one body. A threshold shift is the vacuum step of a blank, which is the same stack with a layer of HfO₂, less this stack's. The learned potential is poor for open 4f shells, so it melted Y in place of Gd, and only the DFT relaxation tells the two apart. There Gd is trivalent, with its 4f electrons held in the core, so their levels are left out of the gap. Our DFT code has no PAW file of Eu, Gd or Yb with 4f in the core, so VASP calculated these cells. The undoped ones are our DFT code's.", "check_against_measurements": "This method missed its check: for six elements, differences between mean shifts were 0.32 V off, where 0.25 was allowed and predicting no change gives 0.44. That supports a large change's direction, and not its size. The other quantities are unchecked. Measured with Gd alone, in other stacks: about −0.35 V from a cap of unknown dose, though +0.11 V without the gate's silicon overlayer (Caraveo-Frescas et al., Applied Physics Letters, 2012). Measured with Ti alone, in other stacks: about +0.25 V for 1 nm of its oxide (Maeng et al., Applied Physics Letters 96, 082905, 2010).", "limits": "There is no silicon channel, gate metal or fixed charge, and the layer was put at the interface by hand. The potentials have no explicit long-range electrostatics. PET-MAD's energies favour large dipoles more than r²SCAN's do, so it probably exaggerates differences between layers. The slab's free faces can set its gap. The melt's height is fixed by an assumed volume for each oxide, which the added thickness mostly repeats.", "note": "This is one small glass. Its step scatters from glass to glass by 0.6 to 1.2 V, depending on the layer, so only the mean of many is a prediction. A state's shares are of its weight inside VASP's PAW spheres, and another division would give other shares.", "zero_of_the_shifts": "The blank only adds HfO₂ to HfO₂, which should shift nothing, yet its vacuum step lies 0.26 ± 0.05 V from that of the stack with no layer, for an unknown cause. So the zero of these shifts is unsure by about that much, and those from the blank were mostly more negative than the measured ones.", "threshold_shift_of_all_cells_V": {"mean": -0.309, "standard_error": 0.072, "cells": 126, "mean_from_the_stack_with_no_layer": -0.04}, "r2SCAN": {"vacuum_step_hafnia_less_silica_eV": -1.031, "slab_gap_eV": 2.956, "highest_filled_state_shares": {"O": 0.95, "Si": 0.0, "Hf": 0.05, "Ti": 0.0, "Gd": 0.0}, "lowest_empty_state_shares": {"O": 0.1, "Si": 0.0, "Hf": 0.04, "Ti": 0.84, "Gd": 0.02}, "threshold_shift_V": -0.114, "largest_force_left_eV_per_angstrom": 0.119, "dopants": {"Gd": {"effective_coordination_number": 5.28, "oxygen_bond_angstrom": 2.301, "share_of_its_oxygens_on_Si": 0.4, "share_of_its_oxygens_on_Hf": 0.65}, "Ti": {"effective_coordination_number": 4.83, "oxygen_bond_angstrom": 1.9, "share_of_its_oxygens_on_Si": 0.19, "share_of_its_oxygens_on_Hf": 0.75}}, "Si_O_Si_bridges": 41, "oxygens_on_one_Si": 14, "O_O_bonds": 0}, "structure_from_the_learned_potentials": {"cell_angstrom": [10.5, 10.5, 29.0], "elements": "O O O O O O O O O Si O O Si Si O Si Si Si O O O O O O O Si O O O O O Si O O O O O O O O O O Si Si Si O Si O O O Si O O O Si Si O O Si Si Si O Si O Si Si O O Si O Si Si O Hf O O Hf Hf Hf O O Hf Hf O O O O Hf O O O O Hf Hf Hf Hf Hf O O O O Hf Hf O O O Hf O Hf O O O Hf Hf O O Hf O O Hf O Hf O O O Hf Hf O O O O O O Hf O O O O O O O O O O O O Ti Gd O O O Ti O O Ti O Gd O O O Gd O Ti O O Gd", "tags": "0110111011010100010100100010011100100001110011011111110100010000010011112111221212211112112211111122211222221222112122222212122111112212221211111111111111111111111111", "positions_angstrom": [[2.528, 2.356, 7.74], [2.41, 8.113, 10.903], [9.153, 10.348, 10.575], [9.384, 2.866, 5.467], [4.658, 1.935, 10.572], [0.194, 4.086, 12.022], [3.842, 7.814, 19.241], [5.701, 1.542, 8.125], [2.832, 10.474, 11.84], [1.434, 7.362, 9.879], [9.777, 0.232, 5.736], [1.193, 5.897, 10.502], [1.121, 2.605, 8.514], [8.122, 0.997, 11.164], [4.651, 5.591, 5.197], [5.046, 5.304, 8.351], [5.757, 1.38, 6.512], [10.232, 9.63, 9.607], [10.267, 6.33, 7.552], [5.824, 6.199, 11.972], [6.161, 8.542, 7.854], [0.676, 4.146, 8.357], [5.287, 8.667, 12.97], [8.3, 8.687, 6.185], [2.06, 7.514, 8.338], [2.782, 2.344, 6.121], [1.283, 2.008, 12.695], [6.246, 7.569, 5.412], [6.214, 5.723, 7.319], [10.44, 8.046, 9.948], [1.326, 10.145, 9.668], [10.282, 5.431, 11.158], [2.756, 3.814, 5.433], [6.211, 10.37, 6.038], [7.265, 1.918, 10.126], [10.495, 1.789, 7.672], [9.468, 9.701, 8.191], [2.093, 6.323, 6.028], [4.251, 1.66, 5.899], [4.061, 9.394, 9.472], [1.018, 2.307, 10.103], [6.256, 8.35, 10.475], [6.706, 8.83, 6.358], [8.045, 3.649, 6.053], [2.746, 9.65, 10.456], [10.226, 8.724, 13.187], [3.29, 5.213, 6.016], [8.571, 1.984, 17.002], [9.291, 2.005, 11.754], [4.729, 6.705, 9.154], [1.658, 9.996, 16.919], [5.588, 4.008, 9.201], [7.161, 0.379, 12.307], [9.601, 6.332, 12.275], [1.117, 7.121, 7.066], [4.862, 5.449, 13.087], [1.428, 1.684, 5.472], [7.371, 4.934, 5.225], [9.78, 4.975, 8.318], [0.284, 2.524, 11.514], [6.162, 5.963, 5.714], [6.855, 2.518, 6.077], [9.676, 9.382, 6.62], [8.59, 4.231, 7.493], [10.389, 1.69, 6.04], [5.255, 8.265, 9.189], [3.717, 4.89, 7.546], [0.492, 8.458, 6.375], [6.254, 7.763, 11.971], [9.31, 5.143, 9.88], [5.775, 2.376, 9.525], [9.137, 7.57, 13.213], [3.6, 9.151, 23.803], [3.094, 4.234, 18.518], [3.504, 4.076, 16.533], [0.545, 5.007, 15.414], [1.85, 2.75, 23.373], [1.851, 8.0, 23.37], [5.323, 5.154, 16.413], [7.102, 6.71, 23.739], [2.293, 2.32, 15.045], [3.6, 5.336, 22.272], [5.351, 7.999, 23.371], [5.539, 9.946, 18.089], [5.456, 8.827, 15.54], [8.039, 9.541, 15.156], [8.855, 9.926, 17.561], [0.104, 0.086, 22.272], [10.428, 8.102, 19.61], [8.904, 6.913, 14.745], [0.098, 3.901, 23.796], [5.349, 9.466, 21.983], [1.756, 1.2, 19.664], [5.285, 0.813, 19.436], [5.341, 6.39, 19.582], [4.257, 8.601, 17.363], [0.557, 3.086, 14.439], [3.218, 10.434, 16.529], [0.101, 6.712, 23.739], [3.602, 1.461, 23.745], [1.851, 4.215, 21.981], [3.973, 1.984, 16.093], [6.394, 10.264, 14.075], [8.853, 9.47, 21.979], [1.853, 1.488, 21.791], [8.854, 6.741, 21.785], [8.85, 2.748, 23.366], [0.102, 9.153, 23.797], [8.907, 9.767, 19.521], [7.098, 3.899, 23.792], [5.347, 1.487, 21.785], [7.102, 1.46, 23.736], [9.008, 6.491, 19.568], [1.728, 7.071, 19.65], [5.35, 6.738, 21.787], [0.533, 9.659, 15.807], [5.349, 2.749, 23.366], [8.85, 4.218, 21.978], [8.856, 1.49, 21.783], [0.1, 5.335, 22.271], [1.853, 6.737, 21.788], [7.101, 0.083, 22.27], [0.065, 0.264, 20.198], [3.601, 3.902, 23.798], [5.602, 5.828, 14.515], [7.1, 5.335, 22.271], [3.601, 0.084, 22.276], [7.2, 5.633, 20.11], [3.516, 0.214, 20.123], [5.11, 4.754, 18.454], [9.041, 3.722, 14.834], [5.822, 7.049, 17.614], [1.854, 9.464, 21.979], [8.852, 8.002, 23.367], [7.182, 0.247, 20.1], [3.6, 6.71, 23.743], [0.101, 1.46, 23.742], [5.348, 4.216, 21.976], [10.254, 1.307, 14.757], [7.101, 9.151, 23.796], [3.767, 6.866, 16.111], [3.483, 5.479, 20.17], [4.504, 3.928, 12.871], [7.824, 8.105, 19.18], [1.742, 3.064, 19.278], [4.785, 1.01, 14.352], [7.61, 2.921, 15.828], [7.611, 8.173, 16.85], [5.72, 3.081, 15.979], [9.29, 6.411, 17.416], [3.546, 6.414, 13.26], [9.157, 5.431, 15.791], [1.92, 5.867, 18.047], [2.026, 8.53, 17.619], [9.024, 0.459, 15.918], [2.566, 8.542, 14.512], [1.178, 10.129, 13.684], [7.506, 1.355, 14.867], [1.147, 0.669, 17.854], [7.445, 4.866, 16.402], [1.604, 6.863, 16.07], [4.243, 2.074, 18.229], [4.157, 7.776, 14.359], [0.235, 5.617, 20.141], [7.689, 8.035, 12.677], [3.813, 1.944, 12.471]]}, "structure_after_r2SCAN": {"cell_angstrom": [10.5, 10.5, 29.0], "elements": "O O O O O O O O O Si O O Si Si O Si Si Si O O O O O O O Si O O O O O Si O O O O O O O O O O Si Si Si O Si O O O Si O O O Si Si O O Si Si Si O Si O Si Si O O Si O Si Si O Hf O O Hf Hf Hf O O Hf Hf O O O O Hf O O O O Hf Hf Hf Hf Hf O O O O Hf Hf O O O Hf O Hf O O O Hf Hf O O Hf O O Hf O Hf O O O Hf Hf O O O O O O Hf O O O O O O O O O O O O Ti Gd O O O Ti O O Ti O Gd O O O Gd O Ti O O Gd", "tags": "0110111011010100010100100010011100100001110011011111110100010000010011112111221212211112112211111122211222221222112122222212122111112212221211111111111111111111111111", "positions_angstrom": [[2.528, 2.356, 7.74], [2.457, 8.177, 10.904], [9.279, 10.474, 10.537], [9.384, 2.866, 5.467], [4.782, 1.946, 10.561], [0.365, 4.137, 11.998], [4.437, 8.008, 19.133], [5.701, 1.542, 8.125], [2.97, 10.561, 11.775], [1.489, 7.414, 9.883], [9.777, 0.232, 5.736], [1.288, 5.924, 10.446], [1.121, 2.605, 8.514], [8.234, 1.116, 11.086], [4.651, 5.591, 5.197], [5.046, 5.304, 8.351], [5.757, 1.38, 6.512], [10.297, 9.672, 9.58], [10.267, 6.33, 7.552], [6.236, 6.306, 11.846], [6.161, 8.542, 7.854], [0.676, 4.146, 8.357], [5.615, 8.784, 12.878], [8.3, 8.687, 6.185], [2.06, 7.514, 8.338], [2.782, 2.344, 6.121], [1.381, 2.049, 12.692], [6.246, 7.569, 5.412], [6.214, 5.723, 7.319], [10.492, 8.095, 9.964], [1.397, 10.174, 9.614], [10.398, 5.455, 11.13], [2.756, 3.814, 5.433], [6.211, 10.37, 6.038], [7.382, 2.01, 10.026], [10.495, 1.789, 7.672], [9.468, 9.701, 8.191], [2.093, 6.323, 6.028], [4.251, 1.66, 5.899], [4.116, 9.399, 9.446], [1.081, 2.309, 10.099], [6.403, 8.455, 10.374], [6.706, 8.83, 6.358], [8.045, 3.649, 6.053], [2.818, 9.7, 10.422], [10.537, 8.826, 13.06], [3.29, 5.213, 6.016], [8.674, 2.247, 16.976], [9.363, 2.13, 11.725], [4.769, 6.706, 9.186], [2.156, 10.115, 16.844], [5.619, 4.021, 9.179], [7.276, 0.499, 12.215], [9.804, 6.385, 12.267], [1.117, 7.121, 7.066], [5.256, 5.548, 12.933], [1.428, 1.684, 5.472], [7.371, 4.934, 5.225], [9.78, 4.975, 8.318], [0.382, 2.57, 11.517], [6.162, 5.963, 5.714], [6.855, 2.518, 6.077], [9.676, 9.382, 6.62], [8.59, 4.231, 7.493], [10.389, 1.69, 6.04], [5.3, 8.27, 9.191], [3.717, 4.89, 7.546], [0.492, 8.458, 6.375], [6.566, 7.897, 11.863], [9.366, 5.154, 9.898], [5.858, 2.407, 9.491], [9.42, 7.706, 13.112], [4.166, 9.396, 23.599], [3.519, 4.485, 18.389], [3.866, 4.273, 16.42], [0.924, 5.179, 15.255], [2.417, 2.996, 23.169], [2.418, 8.245, 23.167], [5.664, 5.385, 16.272], [7.669, 6.956, 23.536], [2.713, 2.523, 14.845], [4.166, 5.581, 22.069], [5.917, 8.244, 23.168], [6.047, 10.157, 17.9], [5.866, 8.953, 15.396], [8.396, 9.779, 15.028], [9.318, 10.189, 17.43], [0.671, 0.331, 22.068], [10.948, 8.326, 19.426], [9.219, 7.129, 14.673], [0.665, 4.146, 23.593], [5.916, 9.711, 21.78], [2.315, 1.413, 19.471], [5.838, 1.023, 19.245], [5.882, 6.558, 19.403], [4.764, 8.783, 17.243], [0.901, 3.218, 14.401], [3.68, 10.55, 16.357], [0.668, 6.957, 23.535], [4.169, 1.706, 23.542], [2.418, 4.46, 21.777], [4.34, 2.184, 15.979], [6.692, 10.4, 14.02], [9.42, 9.715, 21.776], [2.42, 1.734, 21.587], [9.421, 6.986, 21.581], [9.417, 2.994, 23.162], [0.668, 9.398, 23.593], [9.454, 9.962, 19.38], [7.664, 4.144, 23.588], [5.914, 1.732, 21.581], [7.668, 1.705, 23.532], [9.56, 6.703, 19.416], [2.286, 7.339, 19.489], [5.917, 6.983, 21.584], [1.104, 9.491, 15.79], [5.916, 2.995, 23.162], [9.417, 4.463, 21.774], [9.423, 1.735, 21.58], [0.667, 5.58, 22.067], [2.42, 6.982, 21.584], [7.668, 0.328, 22.066], [0.632, 0.475, 20.0], [4.167, 4.147, 23.595], [5.96, 6.011, 14.365], [7.666, 5.58, 22.067], [4.167, 0.329, 22.073], [7.748, 5.844, 19.92], [4.08, 0.437, 19.944], [5.564, 4.936, 18.27], [9.422, 3.853, 14.753], [6.29, 7.23, 17.451], [2.42, 9.709, 21.775], [9.419, 8.247, 23.164], [7.72, 0.437, 19.922], [4.167, 6.955, 23.539], [0.668, 1.705, 23.539], [5.915, 4.461, 21.773], [10.688, 1.435, 14.97], [7.668, 9.396, 23.592], [4.161, 7.043, 16.022], [4.012, 5.693, 20.001], [4.94, 4.015, 12.75], [8.373, 8.304, 19.008], [2.206, 3.27, 19.111], [5.125, 1.158, 14.307], [7.868, 3.175, 15.68], [8.115, 8.319, 16.694], [6.012, 3.339, 15.753], [9.803, 6.568, 17.26], [3.923, 6.491, 13.078], [9.554, 5.587, 15.66], [2.404, 6.113, 17.919], [2.588, 8.744, 17.681], [9.216, 0.764, 15.876], [2.942, 8.59, 14.301], [1.501, 10.192, 13.641], [7.802, 1.577, 14.732], [1.672, 0.885, 17.659], [7.798, 5.108, 16.227], [1.92, 7.14, 15.959], [4.695, 2.234, 18.062], [4.54, 7.83, 14.228], [0.788, 5.866, 19.973], [8.012, 8.22, 12.523], [4.019, 2.06, 12.492]]}, "run_times": ["melt and quench of 2 cells with the learned potential PET-MAD, 64 runs (166 atoms): 3,699 to 5,642 s each on 4 vCPUs (AMD EPYC).", "r²SCAN relaxation in VASP, 128 runs (166 atoms): 1,316 to 18,866 s each on 16 vCPUs (AMD EPYC, Intel Xeon).", "HSE06 single point in VASP, 4 runs (166 atoms): 1,279 to 2,992 s each on 16 vCPUs (AMD EPYC, Intel Xeon)."]}